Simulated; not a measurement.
{"material": "amorphous SiO₂/largely crystalline HfO₂ with an oxide layer of Tl, at 10.9×10¹⁴ cations/cm²", "family": "thinner and thicker dipole layers between amorphous silica and largely crystalline hafnia", "design": {"dopant": "Tl", "codopant": null, "share": 50, "cations": 12}, "added_cations_1e14_per_cm2": {"Tl": 10.88}, "method": "Learned potentials made this structure. NEP89 quenched the two films, and PET-MAD relaxed them, and then, with every mass set to 25 u, melted the middle of the stack at 5000 K, held it at 3200 K for 4.5 ps, cooled it to 1400 K in 9 ps and then to 100 K, and relaxed it. r²SCAN at 500 eV (PAW, Γ point, dipole correction) then relaxed it for up to 12 steps, towards 0.12 eV/Å. Atoms tagged 0 stayed where the potentials put them, and those tagged 2 moved as one body. The undoped stacks' and crystalline oxides' values were calculated beforehand in the DFT code, with the same PAW files. A threshold shift is the vacuum step of a blank, which is the same stack with a layer of HfO₂, less this stack's. The blank's layer has as many cations as this one. What HSE06 adds to the blank is taken from a blank with eight. No cell was tested for whether bonds still join the silica to the hafnia.", "check_against_measurements": "At this dose the method failed its check. With La, Al and Y, mean shifts from the blank were 0.37 V off, where predicting no shift gives 0.29, though the three came out in the measured order. From the stack with no layer, which wasn't the check's zero, they were 0.20 V off. The measured values were interpolated or scaled from other doses, and the other elements and quantities are unchecked at this one. No measured shift was compared for Tl.", "limits": "There is no silicon channel, gate metal or fixed charge, and the layer was put at the interface by hand. The potentials have no explicit long-range electrostatics. PET-MAD's energies favour large dipoles more than r²SCAN's do, so it probably exaggerates differences between layers. The slab's free faces can set its gap. The melt's height is fixed by an assumed volume for each oxide, which the added thickness mostly repeats.", "note": "This is one small glass. Its step scatters from glass to glass by 0.6 to 1.2 V, depending on the layer, so only the mean of many is a prediction. A state's shares are as the DFT code divides it among the atoms, and another division would give other shares.", "zero_of_the_shifts": "The blank only adds HfO₂ to HfO₂, which should shift nothing, yet its vacuum step lies 0.41 ± 0.05 V from that of the stack with no layer, for an unknown cause. So the zero of these shifts is unsure by about that much, and those from the blank were mostly more negative than the measured ones.", "threshold_shift_of_all_cells_V": {"mean": -1.462, "standard_error": 0.076, "cells": 119, "mean_from_the_stack_with_no_layer": -1.042}, "r2SCAN": {"vacuum_step_hafnia_less_silica_eV": 1.336, "slab_gap_eV": 2.215, "highest_filled_state_shares": {"O": 0.58, "Si": 0.02, "Hf": 0.01, "Tl": 0.38}, "lowest_empty_state_shares": {"O": 0.39, "Si": 0.04, "Hf": 0.0, "Tl": 0.57}, "threshold_shift_V": -3.615, "largest_force_left_eV_per_angstrom": 0.111, "dopants": {"Tl": {"effective_coordination_number": 3.24, "oxygen_bond_angstrom": 2.582, "share_of_its_oxygens_on_Si": 0.72, "share_of_its_oxygens_on_Hf": 0.28}}, "Si_O_Si_bridges": 44, "oxygens_on_one_Si": 8, "O_O_bonds": 0}, "structure_from_the_learned_potentials": {"cell_angstrom": [10.5, 10.5, 31.0], "elements": "O O O Si O O Si O O Si Si Si O O Si Si O Si O Si O Si Si Si O O Si O Si O O O Si Si O O Si O O Si O O Si O O O O O O O O O O Si O Si Si O O Si O O O O O O O O Si O O O O Hf Hf O O O O O O O O Hf Hf O O Hf O O O Hf O O O O Hf Hf O O O O Hf O Hf O O O Hf O Hf Hf O O O O O Hf Hf Hf O O O Hf Hf O O Hf O Hf O O O Hf O Hf O O O O Hf O Hf O Tl O O Tl Tl O Tl Tl Tl Tl O Tl Tl O O Tl Tl Tl", "tags": "011011110011110001000010000011011101011110111101000011001110011110001010212112212221211212111111112222111222212212111221122122111222221121122211111111111111111111", "positions_angstrom": [[9.99, 1.163, 5.629], [7.027, 0.403, 11.483], [0.669, 7.532, 15.338], [6.334, 0.602, 7.419], [10.431, 8.059, 9.532], [9.943, 4.39, 12.56], [8.425, 3.838, 12.219], [0.996, 0.393, 9.641], [8.33, 4.993, 8.122], [7.31, 4.896, 9.386], [10.418, 1.607, 9.509], [3.571, 7.856, 9.506], [9.023, 10.222, 13.182], [0.424, 2.894, 10.305], [10.016, 8.405, 8.01], [2.273, 7.023, 7.239], [2.165, 5.665, 6.341], [7.609, 7.464, 10.988], [5.89, 4.426, 8.705], [10.462, 2.546, 6.418], [2.137, 4.033, 8.411], [7.879, 7.685, 6.196], [2.862, 2.77, 12.032], [8.198, 4.75, 6.505], [9.816, 9.944, 7.509], [5.176, 10.099, 6.867], [4.969, 8.501, 7.089], [7.59, 0.715, 6.401], [7.877, 0.812, 12.892], [6.932, 6.381, 9.951], [8.616, 7.689, 7.634], [4.274, 2.9, 12.713], [0.577, 3.989, 13.697], [10.47, 6.801, 10.591], [2.608, 6.528, 8.764], [7.955, 4.034, 10.606], [9.007, 10.452, 6.184], [1.579, 2.83, 13.057], [2.593, 4.027, 10.963], [7.794, 10.419, 10.165], [2.025, 9.494, 11.901], [3.49, 7.952, 6.645], [1.932, 6.676, 14.861], [9.049, 6.748, 11.337], [9.041, 0.94, 9.935], [6.721, 0.83, 14.011], [8.546, 9.016, 5.432], [8.534, 2.248, 12.519], [6.987, 0.029, 8.784], [0.841, 7.789, 7.288], [8.214, 6.169, 5.662], [1.482, 3.083, 6.058], [1.063, 7.087, 11.717], [2.357, 7.908, 12.15], [6.249, 7.796, 6.351], [5.566, 3.624, 7.307], [1.4, 4.142, 9.879], [2.757, 7.559, 13.645], [2.87, 1.323, 11.139], [2.477, 4.132, 6.826], [10.492, 2.224, 8.001], [6.745, 7.765, 12.279], [3.588, 7.505, 11.077], [2.938, 9.41, 9.485], [1.492, 5.285, 14.068], [5.664, 2.043, 7.619], [4.088, 3.887, 6.678], [4.992, 8.235, 8.678], [2.226, 10.448, 10.613], [6.736, 4.058, 6.258], [0.413, 5.429, 9.856], [9.41, 3.754, 6.075], [3.606, 0.394, 23.554], [9.17, 0.024, 21.483], [2.193, 5.65, 24.039], [10.348, 3.452, 15.038], [2.547, 9.19, 21.906], [8.814, 2.152, 25.518], [8.816, 9.148, 25.52], [2.364, 5.578, 21.947], [1.078, 0.401, 23.753], [6.329, 3.902, 23.754], [0.756, 9.151, 25.565], [6.166, 5.72, 19.678], [10.11, 0.4, 25.146], [2.607, 3.902, 19.777], [2.283, 7.115, 19.818], [2.194, 9.15, 24.039], [8.052, 8.84, 10.224], [8.815, 5.652, 25.521], [2.803, 0.634, 19.74], [8.891, 4.083, 21.381], [7.971, 2.158, 21.617], [0.494, 2.129, 18.099], [7.715, 5.674, 22.018], [9.568, 10.131, 17.0], [3.67, 7.551, 21.324], [9.307, 0.936, 18.373], [8.857, 7.395, 23.561], [3.564, 9.148, 25.512], [8.858, 0.396, 23.562], [0.755, 2.151, 25.567], [3.893, 0.42, 21.423], [7.535, 7.372, 19.887], [1.356, 5.441, 20.3], [6.33, 0.403, 23.753], [3.604, 3.898, 23.556], [1.076, 3.9, 23.751], [4.857, 7.4, 25.14], [5.686, 5.73, 17.807], [7.446, 9.152, 24.046], [2.192, 2.152, 24.038], [7.598, 9.134, 21.945], [6.003, 2.151, 25.567], [4.834, 5.701, 21.287], [5.233, 3.718, 19.711], [8.143, 10.282, 19.75], [4.857, 0.4, 25.139], [10.11, 3.9, 25.145], [1.464, 2.118, 19.905], [2.464, 2.155, 21.862], [1.079, 7.4, 23.753], [6.33, 7.402, 23.755], [3.964, 3.81, 21.395], [4.857, 3.9, 25.14], [6.004, 5.65, 25.568], [5.008, 9.169, 21.714], [6.359, 9.134, 20.241], [0.194, 3.575, 20.706], [7.444, 2.152, 24.045], [3.562, 2.149, 25.509], [3.564, 5.652, 25.51], [0.757, 5.649, 25.565], [10.109, 7.4, 25.145], [5.077, 2.154, 21.698], [8.819, 7.389, 21.453], [3.606, 7.396, 23.554], [5.53, 0.443, 19.867], [10.153, 8.858, 21.427], [8.854, 3.899, 23.562], [7.445, 5.651, 24.047], [6.004, 9.153, 25.567], [6.564, 2.246, 19.986], [9.996, 5.945, 20.789], [8.071, 4.734, 15.542], [10.414, 0.861, 20.213], [7.68, 4.238, 19.849], [0.529, 4.332, 17.117], [0.37, 0.35, 14.897], [7.659, 2.003, 18.319], [5.102, 5.553, 12.757], [3.927, 4.23, 17.186], [4.853, 7.711, 16.793], [5.58, 2.745, 14.653], [4.986, 7.737, 19.654], [9.654, 7.749, 17.228], [1.991, 9.186, 18.407], [3.038, 6.331, 15.984], [7.352, 4.506, 13.209], [8.457, 8.137, 14.144], [2.304, 0.264, 7.169], [5.142, 9.702, 13.098]]}, "structure_after_r2SCAN": {"cell_angstrom": [10.5, 10.5, 31.0], "elements": "O O O Si O O Si O O Si Si Si O O Si Si O Si O Si O Si Si Si O O Si O Si O O O Si Si O O Si O O Si O O Si O O O O O O O O O O Si O Si Si O O Si O O O O O O O O Si O O O O Hf Hf O O O O O O O O Hf Hf O O Hf O O O Hf O O O O Hf Hf O O O O Hf O Hf O O O Hf O Hf Hf O O O O O Hf Hf Hf O O O Hf Hf O O Hf O Hf O O O Hf O Hf O O O O Hf O Hf O Tl O O Tl Tl O Tl Tl Tl Tl O Tl Tl O O Tl Tl Tl", "tags": "011011110011110001000010000011011101011110111101000011001110011110001010212112212221211212111111112222111222212212111221122122111222221121122211111111111111111111", "positions_angstrom": [[9.99, 1.163, 5.629], [7.085, 0.392, 11.48], [0.552, 7.224, 15.185], [6.334, 0.602, 7.419], [10.438, 8.069, 9.526], [10.013, 4.32, 12.412], [8.434, 3.896, 12.192], [1.045, 0.412, 9.631], [8.33, 4.993, 8.122], [7.31, 4.896, 9.386], [10.446, 1.609, 9.512], [3.579, 7.841, 9.504], [9.314, 10.352, 12.959], [0.46, 2.901, 10.284], [10.016, 8.405, 8.01], [2.273, 7.023, 7.239], [2.165, 5.665, 6.341], [7.594, 7.456, 10.988], [5.89, 4.426, 8.705], [10.462, 2.546, 6.418], [2.137, 4.033, 8.411], [7.879, 7.685, 6.196], [3.008, 2.744, 11.937], [8.198, 4.75, 6.505], [9.816, 9.944, 7.509], [5.176, 10.099, 6.867], [4.969, 8.501, 7.089], [7.59, 0.715, 6.401], [8.012, 0.774, 12.845], [6.932, 6.382, 9.924], [8.616, 7.689, 7.634], [4.378, 2.916, 12.68], [0.656, 3.858, 13.504], [10.466, 6.814, 10.593], [2.608, 6.528, 8.764], [7.964, 4.015, 10.573], [9.007, 10.452, 6.184], [1.652, 2.699, 12.862], [2.678, 4.028, 10.91], [7.823, 10.402, 10.155], [2.094, 9.53, 11.884], [3.49, 7.952, 6.645], [1.903, 6.518, 14.727], [9.036, 6.726, 11.299], [9.07, 0.928, 9.905], [6.967, 0.54, 14.054], [8.546, 9.016, 5.432], [8.381, 2.326, 12.579], [6.987, 0.029, 8.784], [0.841, 7.789, 7.288], [8.214, 6.169, 5.662], [1.482, 3.083, 6.058], [1.049, 7.157, 11.707], [2.368, 7.932, 12.135], [6.249, 7.796, 6.351], [5.566, 3.624, 7.307], [1.434, 4.155, 9.889], [2.718, 7.545, 13.631], [3.03, 1.321, 10.999], [2.477, 4.132, 6.826], [10.492, 2.224, 8.001], [6.675, 7.774, 12.221], [3.592, 7.498, 11.074], [2.938, 9.386, 9.45], [1.609, 5.133, 13.86], [5.664, 2.043, 7.619], [4.088, 3.887, 6.678], [4.992, 8.235, 8.678], [2.294, 10.459, 10.58], [6.736, 4.058, 6.258], [0.462, 5.451, 9.865], [9.41, 3.754, 6.075], [3.536, 0.12, 22.934], [9.085, -0.251, 20.872], [2.124, 5.376, 23.419], [10.45, 3.219, 14.794], [2.483, 8.922, 21.285], [8.744, 1.878, 24.898], [8.746, 8.874, 24.9], [2.308, 5.296, 21.32], [1.008, 0.127, 23.133], [6.26, 3.628, 23.134], [0.687, 8.878, 24.945], [6.153, 5.434, 19.137], [10.04, 0.126, 24.526], [2.534, 3.631, 19.155], [2.203, 6.857, 19.217], [2.125, 8.876, 23.419], [8.064, 8.822, 10.197], [8.745, 5.378, 24.901], [2.736, 0.367, 19.122], [8.834, 3.811, 20.787], [7.884, 1.888, 21.006], [0.402, 1.871, 17.505], [7.606, 5.402, 21.374], [9.516, 9.897, 16.396], [3.582, 7.276, 20.712], [9.204, 0.687, 17.783], [8.788, 7.121, 22.941], [3.494, 8.874, 24.892], [8.788, 0.122, 22.942], [0.686, 1.877, 24.946], [3.826, 0.14, 20.81], [7.48, 7.101, 19.263], [1.274, 5.181, 19.68], [6.26, 0.129, 23.133], [3.535, 3.624, 22.936], [1.007, 3.626, 23.131], [4.788, 7.126, 24.52], [5.817, 5.431, 17.187], [7.376, 8.878, 23.426], [2.123, 1.878, 23.418], [7.513, 8.86, 21.317], [5.934, 1.877, 24.947], [4.776, 5.441, 20.689], [5.166, 3.477, 19.1], [8.072, 9.998, 19.119], [4.787, 0.126, 24.519], [10.04, 3.626, 24.525], [1.385, 1.836, 19.319], [2.393, 1.882, 21.241], [1.01, 7.126, 23.132], [6.261, 7.128, 23.135], [3.878, 3.555, 20.786], [4.788, 3.626, 24.52], [5.935, 5.376, 24.948], [4.939, 8.881, 21.075], [6.286, 8.863, 19.61], [0.133, 3.303, 20.117], [7.375, 1.878, 23.425], [3.493, 1.875, 24.889], [3.495, 5.378, 24.89], [0.688, 5.375, 24.945], [10.04, 7.126, 24.525], [5.001, 1.894, 21.071], [8.752, 7.122, 20.853], [3.537, 7.122, 22.934], [5.457, 0.173, 19.25], [10.068, 8.595, 20.819], [8.785, 3.625, 22.942], [7.375, 5.377, 23.427], [5.934, 8.879, 24.947], [6.478, 1.987, 19.394], [9.936, 5.656, 20.26], [7.965, 5.214, 15.532], [10.323, 0.613, 19.618], [7.644, 3.951, 19.232], [0.376, 4.109, 16.789], [0.694, 0.498, 14.685], [7.549, 1.728, 17.702], [5.098, 5.503, 12.875], [3.855, 3.986, 16.69], [5.004, 7.463, 16.313], [6.003, 2.604, 14.625], [4.91, 7.452, 18.998], [9.929, 7.632, 17.285], [2.345, 8.923, 17.69], [3.001, 6.202, 15.861], [7.434, 4.708, 13.139], [8.619, 8.469, 14.326], [2.336, 0.289, 7.203], [5.239, 9.572, 13.131]]}, "run_times": ["melt and quench of 2 cells with the learned potential PET-MAD, 64 runs (162 atoms): 2,665 to 5,609 s each on 4 vCPUs (AMD EPYC, Intel Xeon).", "r²SCAN relaxation, 119 runs (162 atoms): 107 to 829 s each on 16 vCPUs (AMD EPYC, Intel Xeon).", "HSE06 single point, 4 runs (162 atoms): 426 to 900 s each on 16 vCPUs (AMD EPYC, Intel Xeon)."]}